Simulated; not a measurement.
{"formula": "C18H12F3NO3", "space_group": "P-1", "property": "electric field gradients and quadrupole couplings", "method": {"name": "r²SCAN+rVV10", "program": "dft", "known_error": "In our tests on 74 crystals, 83 quadrupole couplings of various elements lay typically 10% from the measured ones, and within 25% four times in five, though small ones can be far off."}, "notes": ["The gradients are for atoms at rest. Vzz is the tensor's principal value of largest size. A coupling is the size of eQVzz/h, for the isotope's tabulated quadrupole moment Q (Stone, IAEA, INDC(NDS)-0833, 2021). A site's number counts its element's sites in the structure's order.", "Our tests had no ²H, and no ¹⁴N in a molecule. Where water or a CH₃, NH₃ or NH₄ group turns, a measured coupling is an average, and can be far smaller.", "The remaining notes are on the crystal's structure and ground state.", "In a crystal of molecules, the gap in r²SCAN+rVV10 was typically 35 to 45% narrower than by G₀W₀ in our tests."], "caution": "Some of these results are doubtful; see the notes after them.", "values": {"sites": {"C1": {"Vzz_1e21_V_per_m2": 3.18, "asymmetry": 0.95}, "C2": {"Vzz_1e21_V_per_m2": -4.2, "asymmetry": 0.07}, "C3": {"Vzz_1e21_V_per_m2": -2.52, "asymmetry": 0.48}, "C4": {"Vzz_1e21_V_per_m2": 2.89, "asymmetry": 0.21}, "C5": {"Vzz_1e21_V_per_m2": 2.98, "asymmetry": 0.82}, "C6": {"Vzz_1e21_V_per_m2": 2.83, "asymmetry": 0.07}, "C7": {"Vzz_1e21_V_per_m2": -2.01, "asymmetry": 0.75}, "C8": {"Vzz_1e21_V_per_m2": 3.08, "asymmetry": 0.1}, "C9": {"Vzz_1e21_V_per_m2": 3.05, "asymmetry": 0.17}, "C10": {"Vzz_1e21_V_per_m2": 2.87, "asymmetry": 0.17}, "C11": {"Vzz_1e21_V_per_m2": 2.72, "asymmetry": 0.43}, "C12": {"Vzz_1e21_V_per_m2": 2.78, "asymmetry": 0.11}, "C13": {"Vzz_1e21_V_per_m2": 3.13, "asymmetry": 0.18}, "C14": {"Vzz_1e21_V_per_m2": 3.15, "asymmetry": 0.14}, "C15": {"Vzz_1e21_V_per_m2": 2.73, "asymmetry": 0.52}, "C16": {"Vzz_1e21_V_per_m2": 3.82, "asymmetry": 0.36}, "C17": {"Vzz_1e21_V_per_m2": 2.87, "asymmetry": 0.13}, "C18": {"Vzz_1e21_V_per_m2": 3.29, "asymmetry": 0.11}, "H1": {"Vzz_1e21_V_per_m2": 2.79, "asymmetry": 0.08, "isotope": "2H", "quadrupole_coupling_size_MHz": 0.193, "highest_NQR_line_MHz": 0.148}, "H2": {"Vzz_1e21_V_per_m2": 2.83, "asymmetry": 0.08, "isotope": "2H", "quadrupole_coupling_size_MHz": 0.195, "highest_NQR_line_MHz": 0.15}, "H3": {"Vzz_1e21_V_per_m2": 2.93, "asymmetry": 0.06, "isotope": "2H", "quadrupole_coupling_size_MHz": 0.202, "highest_NQR_line_MHz": 0.154}, "H4": {"Vzz_1e21_V_per_m2": 2.89, "asymmetry": 0.05, "isotope": "2H", "quadrupole_coupling_size_MHz": 0.2, "highest_NQR_line_MHz": 0.152}, "H5": {"Vzz_1e21_V_per_m2": 2.87, "asymmetry": 0.08, "isotope": "2H", "quadrupole_coupling_size_MHz": 0.199, "highest_NQR_line_MHz": 0.153}, "H6": {"Vzz_1e21_V_per_m2": 2.86, "asymmetry": 0.07, "isotope": "2H", "quadrupole_coupling_size_MHz": 0.198, "highest_NQR_line_MHz": 0.152}, "H7": {"Vzz_1e21_V_per_m2": 2.83, "asymmetry": 0.06, "isotope": "2H", "quadrupole_coupling_size_MHz": 0.196, "highest_NQR_line_MHz": 0.15}, "H8": {"Vzz_1e21_V_per_m2": 2.87, "asymmetry": 0.05, "isotope": "2H", "quadrupole_coupling_size_MHz": 0.199, "highest_NQR_line_MHz": 0.152}, "H9": {"Vzz_1e21_V_per_m2": 2.84, "asymmetry": 0.07, "isotope": "2H", "quadrupole_coupling_size_MHz": 0.196, "highest_NQR_line_MHz": 0.151}, "H10": {"Vzz_1e21_V_per_m2": 2.59, "asymmetry": 0.09, "isotope": "2H", "quadrupole_coupling_size_MHz": 0.179, "highest_NQR_line_MHz": 0.138}, "H11": {"Vzz_1e21_V_per_m2": 2.64, "asymmetry": 0.07, "isotope": "2H", "quadrupole_coupling_size_MHz": 0.182, "highest_NQR_line_MHz": 0.14}, "H12": {"Vzz_1e21_V_per_m2": 2.91, "asymmetry": 0.06, "isotope": "2H", "quadrupole_coupling_size_MHz": 0.201, "highest_NQR_line_MHz": 0.154}, "O1": {"Vzz_1e21_V_per_m2": 15.0, "asymmetry": 0.53, "isotope": "17O", "quadrupole_coupling_size_MHz": 9.28, "highest_NQR_line_MHz": 2.65}, "O2": {"Vzz_1e21_V_per_m2": -13.1, "asymmetry": 0.28, "isotope": "17O", "quadrupole_coupling_size_MHz": 8.09, "highest_NQR_line_MHz": 2.39}, "O3": {"Vzz_1e21_V_per_m2": -14.8, "asymmetry": 0.1, "isotope": "17O", "quadrupole_coupling_size_MHz": 9.15, "highest_NQR_line_MHz": 2.74}, "N": {"Vzz_1e21_V_per_m2": -6.91, "asymmetry": 0.18, "Vzz_axis": "at 89° to its shortest bond (to C)", "isotope": "14N", "quadrupole_coupling_size_MHz": 3.42, "highest_NQR_line_MHz": 2.72}, "F1": {"Vzz_1e21_V_per_m2": 27.0, "asymmetry": 0.03}, "F2": {"Vzz_1e21_V_per_m2": 27.2, "asymmetry": 0.04}, "F3": {"Vzz_1e21_V_per_m2": 27.2, "asymmetry": 0.04}}}, "structure": {"cell": {"a": 6.572, "b": 9.479, "c": 12.165, "alpha": 77.01, "beta": 84.3, "gamma": 80.77}, "sites": [["C", "2i", 0.0245, 0.3149, 0.3617], ["C", "2i", 0.0795, 0.7177, 0.9517], ["C", "2i", 0.1534, 0.8747, 0.5872], ["C", "2i", 0.1737, 0.3965, 0.3184], ["C", "2i", 0.1651, 0.6376, 0.5739], ["C", "2i", 0.2466, 0.8378, 0.3086], ["C", "2i", 0.2703, 0.6925, 0.8768], ["C", "2i", 0.2327, 0.8703, 0.192], ["C", "2i", 0.3414, 0.5512, 0.8613], ["C", "2i", 0.397, 0.1735, 0.8342], ["C", "2i", 0.3651, 0.3595, 0.2551], ["C", "2i", 0.3828, 0.2062, 0.7178], ["C", "2i", 0.3764, 0.808, 0.8242], ["C", "2i", 0.4416, 0.2173, 0.2408], ["C", "2i", 0.4385, 0.8001, 0.3545], ["C", "2i", 0.4614, 0.7672, 0.4802], ["C", "2i", 0.4106, 0.8653, 0.1202], ["C", "2i", 0.4789, 0.4736, 0.2052], ["H", "2i", 0.1415, 0.5066, 0.3341], ["H", "2i", 0.1059, 0.8453, 0.3628], ["H", "2i", 0.0822, 0.8998, 0.1577], ["H", "2i", 0.2577, 0.1782, 0.8898], ["H", "2i", 0.2331, 0.2374, 0.6821], ["H", "2i", 0.2574, 0.4616, 0.9013], ["H", "2i", 0.3597, 0.1265, 0.2797], ["H", "2i", 0.3179, 0.9181, 0.8337], ["H", "2i", 0.4222, 0.583, 0.2176], ["H", "2i", 0.4427, 0.3386, 0.4952], ["H", "2i", 0.4639, 0.1491, 0.4974], ["H", "2i", 0.4004, 0.8906, 0.0294], ["O", "2i", 0.0223, 0.1719, 0.3544], ["O", "2i", 0.1923, 0.9968, 0.5765], ["O", "2i", 0.2248, 0.5213, 0.5475], ["N", "2i", 0.2667, 0.7599, 0.547], ["F", "2i", 0.0343, 0.8578, 0.9631], ["F", "2i", 0.089, 0.315, 0.0868], ["F", "2i", 0.097, 0.6342, 0.0572]], "relaxed_in": "r²SCAN+rVV10", "starting_structure": "a measured one from the Crystallography Open Database"}, "ground_state": {"method": "r²SCAN+rVV10", "program": "dft", "energy_above_hull_meV_per_atom": 267, "magnetic_order": "none"}, "notes_on_the_results": {"notes": ["By Löwdin's projections, N's p orbital along the axis of Vzz holds 1.54 electrons, and the two across it 1.20 each on average. These counts move charge from anions to cations, so they compare only between sites with like neighbours, and to about 0.03 electron. In our tests such counts followed large changes of a gradient, but not always those of about 10%.", "Where the asymmetry is near 1, Vzz's sign and axis say little.", "The remaining notes are on the crystal's structure and ground state.", "The crystal's relaxation moved far from the starting structure.", "Its volume ends 9% smaller than in the measured structure from which it began. The calculation leaves out thermal and zero-point expansion."]}, "run_times": {"this_property": ["r²SCAN+rVV10 single point with electric field gradients (74 atoms, 64 k-points): 43 s on 16 vCPUs (Intel Xeon).", "r²SCAN+rVV10 single point (74 atoms, 64 k-points): 61 s on 16 vCPUs (Intel Xeon).", "Together these used 28 vCPU-minutes."]}}